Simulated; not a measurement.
{"material": "amorphous Nd₀.₈Ti₀.₂O₁.₆ on Si", "family": "amorphous insulators on silicon, germanium and other cubic channels", "design": {"channel": "Si", "host": "Nd", "guest": "Ti", "share": 0.2, "nitrogen": 0}, "what": "one cell of amorphous Nd₀.₈Ti₀.₂O₁.₆", "formula": "Nd28Ti7O56", "method": "Quenched from the melt with the learned potential PET-MAD, which also gave the vibrations, and relaxed with its cell in r²SCAN (our DFT code). The gap with vibrations is from one snapshot, so its difference from the gap at rest is noisy. A gap is at Γ. It passes over one filled level for every 20 anions, and up to as many empty ones that are spread over fewer than ten atoms. The optical permittivity is from r²SCAN in VASP.", "check_against_measurements": {"summary": "This method failed its check, against internal photoemission from one group on 12 channels and photoemission from seven groups on silicon. Between channels, a change in the insulator's conduction edge over the channel's valence edge was 0.68 eV off (root mean square), where 0.5 was allowed and predicting no change gives 0.70. A change of insulator was 0.69 eV off for electrons, against 0.64, and 0.87 for holes, against 0.92. Without silica, both were about twice as far off as predicting no change. Against internal photoemission, the conduction edges of insulators other than silica lay 0.5 eV too low on silicon, on average, and 0.5 eV too high on germanium. Barriers for holes were 0.7 eV too high on average, and Al₂O₃'s and HfO₂'s on silicon 0.9 to 2.3 eV too high. Nine of the alloy channels weren't compared, SiGe among them. The channel's gap, which the barrier for electrons subtracts, is unchecked, as are the density, the permittivity and the bonds.", "properties": {}}, "known_limit": "Where our DFT code holds a lanthanide's 4f shell in the core, it uses pslibrary's PAW files with an added f projector. That projector was set by agreement with VASP, so a repeat in VASP isn't wholly independent.", "caveats": ["The learned potential treated Nd as La. DFT has Nd with its 4f shell in the core, so the edges leave out any 4f levels.", "By our own rule, a cell is partly crystallised if its cations' strongest Bragg peak is over half a perfect crystal's. Glassy ones have 0.15 to 0.4 of it, and some lie between.", "The hybrid's gaps of these glasses can miss those of real films by about 2 eV either way. Silica's is 9.9 eV against a measured 8.9 (Afanas'ev and Stesmans, 2000)."], "quench_ps": 13.8, "partly_crystallised": false, "density_g_cm3": 6.2, "optical_permittivity_zz": 4.199, "gap_ev": {"r2scan": 3.776, "hse06": 4.841, "dielectric_dependent_pbe0": 5.489, "dielectric_dependent_pbe0_with_vibrations": 5.28}, "cations": {"Nd": {"anions_around": 6.607, "median_bond_angstrom": 2.421}, "Ti": {"anions_around": 4.857, "median_bond_angstrom": 1.879}}, "largest_force_left_ev_angstrom": 0.055, "structure_from_learned_potential": {"lattice_angstrom": [[11.427, 0.0, 0.0], [0.0, 11.427, 0.0], [0.0, 0.0, 11.427]], "sites_fractional": [["Nd", 0.5788, 0.9205, 0.6425], ["O", 0.8907, 0.8594, 0.8542], ["Ti", 0.5946, 0.8159, 0.9922], ["Nd", 0.2838, 0.3547, 0.9086], ["O", 0.4614, 0.0978, 0.6581], ["Nd", 0.0578, 0.0394, 0.4095], ["Nd", 0.8135, 0.4062, 0.6814], ["Nd", 0.0752, 0.213, 0.7088], ["O", 0.271, 0.2018, 0.0741], ["Nd", 0.7977, 0.1292, 0.5486], ["O", 0.613, 0.5133, 0.1332], ["O", 0.316, 0.5324, 0.2783], ["Nd", 0.7714, 0.6936, 0.7949], ["Ti", 0.551, 0.1828, 0.7699], ["O", 0.9547, 0.665, 0.6809], ["O", 0.2364, 0.8125, 0.8595], ["O", 0.9941, 0.191, 0.5171], ["Nd", 0.838, 0.1851, 0.2031], ["O", 0.1119, 0.8683, 0.0593], ["O", 0.2606, 0.2937, 0.7075], ["Nd", 0.3065, 0.0147, 0.7761], ["O", 0.7346, 0.7273, 0.9902], ["Nd", 0.472, 0.1337, 0.0568], ["O", 0.9027, 0.0377, 0.071], ["O", 0.6595, 0.542, 0.6197], ["Ti", 0.27, 0.8384, 0.0205], ["Ti", 0.5784, 0.6579, 0.4937], ["O", 0.8423, 0.0419, 0.364], ["Nd", 0.6215, 0.4089, 0.9648], ["Nd", 0.9766, 0.4248, 0.9888], ["O", 0.8295, 0.3979, 0.2655], ["Nd", 0.2857, 0.3316, 0.2232], ["O", 0.7988, 0.5013, 0.863], ["Nd", 0.7834, 0.5893, 0.1974], ["O", 0.9524, 0.9251, 0.5683], ["O", 0.454, 0.6132, 0.606], ["Ti", 0.5205, 0.4668, 0.6614], ["Nd", 0.464, 0.6501, 0.197], ["O", 0.289, 0.7547, 0.1607], ["Nd", 0.1349, 0.6251, 0.196], ["O", 0.621, 0.2029, 0.9206], ["O", 0.1143, 0.5154, 0.8474], ["O", 0.0344, 0.1974, 0.2555], ["O", 0.2141, 0.3504, 0.4254], ["O", 0.2094, 0.0527, 0.5843], ["O", 0.8644, 0.7683, 0.2831], ["O", 0.6175, 0.9673, 0.9781], ["O", 0.8217, 0.2818, 0.0216], ["O", 0.3209, 0.9846, 0.0055], ["O", 0.0675, 0.5712, 0.3866], ["Nd", 0.3857, 0.6944, 0.7855], ["Nd", 0.6967, 0.8924, 0.3189], ["O", 0.1048, 0.0392, 0.8275], ["Nd", 0.6312, 0.372, 0.3756], ["O", 0.444, 0.3502, 0.0367], ["O", 0.4387, 0.7528, 0.9893], ["O", 0.3866, 0.8615, 0.6531], ["O", 0.3504, 0.0793, 0.3662], ["O", 0.4514, 0.716, 0.4064], ["O", 0.1342, 0.8387, 0.4035], ["O", 0.0201, 0.4266, 0.6256], ["Nd", 0.9975, 0.3676, 0.4053], ["O", 0.957, 0.6169, 0.0881], ["O", 0.5863, 0.7819, 0.8056], ["O", 0.6401, 0.5823, 0.3694], ["O", 0.7958, 0.3284, 0.4946], ["O", 0.868, 0.2192, 0.7369], ["O", 0.6805, 0.7753, 0.5233], ["O", 0.4116, 0.1714, 0.8608], ["O", 0.4802, 0.2592, 0.2808], ["O", 0.0872, 0.2666, 0.9158], ["Nd", 0.337, 0.2225, 0.5345], ["Nd", 0.9123, 0.8307, 0.0599], ["O", 0.6071, 0.7957, 0.1633], ["O", 0.4583, 0.403, 0.5256], ["O", 0.6033, 0.3267, 0.7157], ["Nd", 0.9688, 0.741, 0.4595], ["Nd", 0.2866, 0.5404, 0.4749], ["Nd", 0.7978, 0.1052, 0.9], ["Ti", 0.5163, 0.109, 0.3504], ["Nd", 0.0479, 0.8661, 0.7378], ["O", 0.4581, 0.4907, 0.8091], ["O", 0.6055, 0.1833, 0.4602], ["O", 0.6746, 0.0769, 0.7295], ["O", 0.5376, 0.9581, 0.4347], ["Nd", 0.3298, 0.8924, 0.4526], ["O", 0.156, 0.4461, 0.1028], ["O", 0.1979, 0.6381, 0.6407], ["Ti", 0.0765, 0.5571, 0.7024], ["Nd", 0.1129, 0.0939, 0.0342], ["O", 0.6126, 0.0682, 0.2282]]}, "structure_after_r2scan": {"lattice_angstrom": [[11.263, 0.093, -0.251], [0.093, 11.523, 0.457], [-0.251, 0.457, 10.9]], "sites_fractional": [["Nd", 0.5822, 0.9172, 0.6633], ["O", 0.8596, 0.8742, 0.859], ["Ti", 0.5658, 0.8055, 0.9696], ["Nd", 0.2889, 0.3581, 0.9063], ["O", 0.4695, 0.0933, 0.6514], ["Nd", 0.1088, 0.0623, 0.4266], ["Nd", 0.8079, 0.3979, 0.6815], ["Nd", 0.0829, 0.2312, 0.7047], ["O", 0.2768, 0.1979, 0.0705], ["Nd", 0.8134, 0.1185, 0.5398], ["O", 0.6206, 0.4791, 0.1607], ["O", 0.3334, 0.5257, 0.2939], ["Nd", 0.7733, 0.6812, 0.8072], ["Ti", 0.5582, 0.1726, 0.7723], ["O", 0.9575, 0.6872, 0.6861], ["O", 0.2323, 0.8149, 0.8479], ["O", 0.9866, 0.2029, 0.4933], ["Nd", 0.8744, 0.1772, 0.2094], ["O", 0.1039, 0.8372, 0.0494], ["O", 0.2525, 0.3604, 0.6784], ["Nd", 0.3138, 0.0047, 0.7764], ["O", 0.7215, 0.7159, 0.0073], ["Nd", 0.4579, 0.113, 0.0452], ["O", 0.9133, 0.032, 0.0775], ["O", 0.663, 0.5512, 0.6453], ["Ti", 0.2632, 0.8268, 0.0218], ["Ti", 0.5996, 0.6626, 0.499], ["O", 0.8246, 0.0286, 0.3518], ["Nd", 0.6345, 0.3776, 0.9787], ["Nd", 0.9796, 0.4228, 0.0052], ["O", 0.8966, 0.404, 0.2172], ["Nd", 0.2656, 0.3142, 0.2279], ["O", 0.8089, 0.4918, 0.8724], ["Nd", 0.7895, 0.5847, 0.1943], ["O", 0.9722, 0.9439, 0.5712], ["O", 0.4504, 0.6163, 0.5856], ["Ti", 0.5212, 0.4734, 0.673], ["Nd", 0.4729, 0.6429, 0.2044], ["O", 0.2976, 0.7556, 0.1801], ["Nd", 0.1432, 0.6205, 0.1927], ["O", 0.6248, 0.166, 0.9326], ["O", 0.1179, 0.5251, 0.8561], ["O", 0.0751, 0.1748, 0.2307], ["O", 0.1912, 0.338, 0.4218], ["O", 0.207, 0.1011, 0.6113], ["O", 0.8464, 0.7675, 0.2794], ["O", 0.5221, 0.9475, 0.8889], ["O", 0.821, 0.2697, 0.0168], ["O", 0.3026, 0.9762, 0.0103], ["O", 0.0734, 0.588, 0.389], ["Nd", 0.3701, 0.6894, 0.7697], ["Nd", 0.6756, 0.8927, 0.3151], ["O", 0.0992, 0.0472, 0.8288], ["Nd", 0.6048, 0.3777, 0.3722], ["O", 0.4591, 0.3227, 0.0421], ["O", 0.4238, 0.7234, 0.9866], ["O", 0.3811, 0.8628, 0.6425], ["O", 0.3294, 0.0674, 0.387], ["O", 0.5, 0.7477, 0.3786], ["O", 0.1389, 0.8641, 0.3977], ["O", 0.0028, 0.4425, 0.6295], ["Nd", 0.9863, 0.3932, 0.4121], ["O", 0.9587, 0.6248, 0.0826], ["O", 0.5793, 0.7468, 0.7991], ["O", 0.6566, 0.5824, 0.3775], ["O", 0.7889, 0.3561, 0.4801], ["O", 0.8799, 0.2146, 0.7264], ["O", 0.697, 0.7794, 0.5385], ["O", 0.3995, 0.1861, 0.835], ["O", 0.4387, 0.2632, 0.3426], ["O", 0.0874, 0.2735, 0.9139], ["Nd", 0.3457, 0.2341, 0.5456], ["Nd", 0.9013, 0.8287, 0.0708], ["O", 0.5808, 0.8308, 0.1361], ["O", 0.4692, 0.4023, 0.5353], ["O", 0.6085, 0.327, 0.7397], ["Nd", 0.9756, 0.7735, 0.4568], ["Nd", 0.2702, 0.512, 0.4939], ["Nd", 0.8184, 0.1074, 0.8932], ["Ti", 0.5069, 0.1087, 0.3684], ["Nd", 0.0331, 0.8746, 0.764], ["O", 0.451, 0.492, 0.8173], ["O", 0.6345, 0.1802, 0.4401], ["O", 0.6884, 0.0778, 0.7211], ["O", 0.5401, 0.9614, 0.4524], ["Nd", 0.346, 0.8676, 0.432], ["O", 0.1712, 0.453, 0.0983], ["O", 0.1987, 0.6404, 0.6335], ["Ti", 0.0729, 0.5676, 0.7038], ["Nd", 0.1199, 0.0887, 0.0356], ["O", 0.5696, 0.0708, 0.2282]]}, "run_times": ["r²SCAN and HSE06 on the channel's crystal in our DFT code (8 atoms): 26 s on 16 vCPUs (Intel Xeon).", "melt, quench and vibrations of the glass with PET-MAD, 6 runs (91 atoms): 1,977 to 2,054 s each on 4 vCPUs (AMD EPYC).", "r²SCAN relaxation of the glass in our DFT code, 6 runs (91 atoms): 174 to 1,170 s each on 16 vCPUs (AMD EPYC, Intel Xeon).", "levels of the glass in our DFT code, once with HSE06 and twice with dielectric-dependent PBE0, 6 runs (91 atoms): 289 to 610 s each on 16 vCPUs (AMD EPYC, Intel Xeon).", "melt and quench of the insulator on the channel with PET-MAD, 10 runs (208 atoms): 510 to 1,373 s each on 16 vCPUs (AMD EPYC, Intel Xeon).", "r²SCAN relaxation of the stack in our DFT code, 10 runs (208 atoms): 212 to 313 s each on 16 vCPUs (AMD EPYC, Intel Xeon)."]}